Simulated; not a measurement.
{"formula": "Mg2B2O5", "space_group": "P-1", "property": "point defect", "of": {"defect": "Pm on Mg's site", "site": ["Mg", "2i", 0.2313, 0.2098, 0.3543]}, "method": {"name": "r²SCAN supercell at one k-point, searched from several starting structures in PBEsol, corrected for its size, and set against HSE06's band edges, with the 4f electrons of Pm held in the core, as many as Pm³⁺ has", "program": "VASP 6.6.1, with our DFT code for the band edges and the permittivity, and pydefect 0.10.1 for the correction", "known_error": "This sort of defect wasn't checked systematically, but donors' levels deeper than 0.1 eV were 0.4 eV from measured ones on average, and anion vacancies' 0.6 eV; any level at which the 4f shell of Pm gains or loses an electron is missing, and so is any charge that needs one; formation energies were 0.5 eV off for Schottky and Frenkel pairs, nearly all in halides, and a like calculation of neutral oxygen vacancies was 0.8 eV off."}, "notes": ["The 4f electrons of Pm are held in the core, so any band edge, level or trapping that they would bring is left out.", "The remaining notes are on the crystal's structure and ground state.", "The gap in r²SCAN is typically 20 to 30% too narrow, by our tests."], "caution": "Some of these results are doubtful; see the notes after them.", "values": {"host_band_gap_eV": 7.17, "stable_charges": [1, 0, -1, -3], "transition_levels": [{"charges": "+1/0", "above_valence_band_eV": 5.48, "below_conduction_band_eV": 1.69}, {"charges": "0/-1", "above_valence_band_eV": 5.49, "below_conduction_band_eV": 1.68}, {"charges": "-1/-3", "above_valence_band_eV": 6.43, "below_conduction_band_eV": 0.74}], "formation_energy_with_fermi_level_at_valence_band_top_eV": {"+1": -2.77, "0": 2.71, "-1": 8.2, "-2": 14.77, "-3": 21.07}, "formation_energy_with_fermi_level_in_mid_gap_eV": 0.82, "growth_for_these_energies": {"favours_the_defect": "most", "chemical_potentials_from_elements_at_0_K_eV": {"Pm": -3.22, "Mg": -1.67}, "in_equilibrium_with": ["solid Mg₃(BO₃)₂ from the Materials Project", "solid B₆O from the Materials Project", "solid PmBO₃ (structure by analogy)"]}, "unpaired_electrons_outside_4f_shells": {"+1": 0, "0": 1, "-1": 0, "-3": 0}, "capture_of_a_carrier": {"charge_before": 0, "captures": "hole", "zero_phonon_line_eV": 5.48, "relaxation_energy_eV": 1.75, "mean_phonon_energy_meV": 98, "huang_rhys_factor": 17.9, "classical_barrier_to_nonradiative_capture_eV": 1.99, "emission_peak_if_radiative_eV": 3.73, "emission_width_at_300_K_eV": 1.0}}, "structure": {"cell": {"a": 3.111, "b": 6.162, "c": 9.202, "alpha": 104.43, "beta": 90.26, "gamma": 92.08}, "sites": [["Mg", "2i", 0.2313, 0.2098, 0.3543], ["Mg", "2i", 0.2657, 0.6271, 0.8973], ["B", "2i", 0.1644, 0.1205, 0.8308], ["B", "2i", 0.1995, 0.6817, 0.3569], ["O", "2i", 0.0632, 0.8618, 0.3001], ["O", "2i", 0.2357, 0.3042, 0.9466], ["O", "2i", 0.2416, 0.4775, 0.2583], ["O", "2i", 0.2708, 0.7249, 0.5053], ["O", "2i", 0.2771, 0.9069, 0.8197]], "relaxed_in": "r²SCAN", "starting_structure": "a measured one from the Crystallography Open Database"}, "ground_state": {"method": "r²SCAN", "program": "our DFT code", "energy_above_hull_meV_per_atom": 0, "magnetic_order": "none"}, "notes_on_the_results": {"notes": ["Charges from +1 to −3 were calculated, in a supercell of 108 atoms whose images lie 10.3 Å apart. There, at one mean-value k-point, away from Γ, VASP relaxed 20 defect structures with PBEsol, and then, with r²SCAN, the best at each charge that the defect held. A relaxation stops, often at its first step in the second functional, once it is predicted to gain under 4 meV more in the first or 8 meV in the second, and that gain is counted. One that runs out of steps may have up to 50 meV left. The size correction (after Kumagai and Oba) uses a static permittivity of 6.2 to 7.3 by axis. Of two sites it is on the one that is lowest at a charge of +1, by 0.84 eV in PBEsol. Its other charges were started only there, and on another site its levels may differ.", "Aligned by the mean electrostatic potential, HSE06's valence-band top lies 0.91 eV below r²SCAN's, and its conduction-band bottom 0.25 eV above r²SCAN's, whose gap is 6.02 eV with the supercell's settings. Unless it is said below, a deep level stays put while those edges move, so its depth changes by that edge's shift.", "The level (−1/−3) takes more than one electron at once (negative U), and there the charge −2 lies 0.14 eV higher.", "At a charge of +1, it has 6 O at 2.21 to 2.46 Å, where Mg had 6 O at 1.98 to 2.22 Å, and lies 0.3 Å off the site. At a charge of 0, with one unpaired electron and 60% of the atoms' spin on one Pm and one B, it has 6 O at 2.24 to 2.55 Å and 1 B at 2.72 Å, where Mg had 6 O at 1.98 to 2.22 Å and 1 B at 2.92 Å, and lies 0.3 Å off the site. At a charge of −1, it has 6 O at 2.19 to 2.59 Å and 2 B at 2.59 to 2.63 Å, where Mg had 6 O at 1.98 to 2.22 Å, and lies 0.3 Å off the site. At a charge of −3, it has 6 O at 2.20 to 2.60 Å and 2 B at 2.60 to 2.64 Å, where Mg had 6 O at 1.98 to 2.22 Å, and lies 0.4 Å off the site, and 2 B atoms have moved 0.6 to 0.7 Å off their sites.", "At a charge of 0 the defect can capture a hole from the valence-band top, which frees 5.48 eV. The atoms then move, by 2.1 amu^½ Å in mass-weighted distance, and give 1.75 eV to phonons, so the emission peaks at 3.73 eV. Of that relaxation, 0.41 eV is the correction for the cell's size, mostly for the ions' polarisation beyond it. The motion and its forces are only those within the cell. By the forces that set off that motion, the phonons' mean energy is 98 meV, and so the Huang–Rhys factor is 18. That makes the band 0.97 eV wide at half its height in the cold, and 1.00 eV at 300 K. The two states' parabolas cross 2.0 eV up, which is the classical barrier to capture without light. Any error in HSE06's gap passes into these energies. Stiff modes rule the phonons' mean energy, so the Huang–Rhys factor is a lower bound. This isn't the light of a transition within Pm's own d or f shells, which wasn't calculated. The hole is taken from its band's edge, though by this method it first traps itself in this crystal, by 1.12 eV, which would lower the zero-phonon line by as much. In our tests in GaN, this method's emission peaks were 0.15 to 0.9 eV too low.", "O₂ is taken as no richer than at 1000 K and 1 bar, and all else is at 0 K. With the Fermi level less than 2.77 eV above the valence-band top, or less than 0.15 eV below the conduction-band bottom, its energy is below zero, so it would form until it had pushed the Fermi level back.", "The size correction reaches 1.8 eV, so the energy at a charge of −3 is less sure. By this method, the last electron at a charge of −3 is bound hardly more deeply, if at all, than one that traps itself in the perfect crystal, which gains 1.06 eV with its self-interaction avoided. So it may belong or pass to the host, and that charge may not be stable. The charge 0 is stable by only 0.01 eV, which is within this method's error, so it may not be stable at all. Only the nearest neighbours are listed, so longer bonds may be left out. HSE06 often makes so wide a gap too narrow, by a few tenths of an eV or, in the widest, by over 2 eV, so levels may lie further from one edge or both than is given, and one just inside the true gap may be missed. The edges' error also passes into the formation energies of charged states, and of those with a shallow or localised carrier."]}, "run_times": {"this_property": ["Our DFT code, r²SCAN single point (18 atoms, 60 k-points): 12 s on 4 vCPUs (AMD EPYC).", "Our DFT code, HSE06 single point with band energies (18 atoms, 30 k-points, bands at 1 k-point): 47 s on 16 vCPUs (AMD EPYC).", "Our DFT code, r²SCAN single point with band energies (18 atoms, 120 k-points, bands at 4 k-points): 9 s on 16 vCPUs (AMD EPYC).", "Our DFT code, r²SCAN DFPT Γ-point phonons, permittivity and Born charges with their ground state (18 atoms, 60 k-points, further k-points of its own for the field's response): 32 s on 16 vCPUs (AMD EPYC).", "pydefect, finite-size charge corrections, 23 runs: 3 to 5 s each on 4 vCPUs (AMD EPYC), summing to 75 s.", "Its runs, timed or not, include those on the perfect crystal, and any on an element, but not those behind its hull of competing phases."]}}